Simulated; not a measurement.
{"formula": "C15H13MnNO5", "space_group": "P-1", "property": "band gap", "method": {"name": "HSE06, without phonons or spin–orbit coupling", "program": "dft", "known_error": "In our tests on eight chalcogenides of divalent manganese, HSE06 missed the measured gap by 0.3 eV on average, and was about 1 eV too narrow in the one oxide."}, "notes": ["The least direct gap is taken within one spin.", "HSE06's band edges were sought on its k-mesh, at points where the ground state's bands lie at or near their edges, and where its own levels pointed to a narrower gap. So a place that symmetry doesn't fix is usually taken from those bands, and is only rough.", "Excitations within a partly filled d shell can absorb light far below this gap.", "Coordinates of k are in the reciprocal axes of the conventional cell.", "The remaining notes are on the crystal's structure and ground state.", "r²SCAN+rVV10 can choose the wrong magnetic order, or give one to a crystal that really has none."], "values": {"band_gap_eV": 2.53, "gap_type": "between opposite spins", "valence_top_at": "zone-boundary point k = (0.5, 0, 0)", "conduction_bottom_at": "near k = (0.24, −0.39, 0.4)", "least_direct_gap_eV": 2.6, "least_direct_gap_at": "near k = (0.33, 0.17, 0)"}, "structure": {"cell": {"a": 7.309, "b": 10.172, "c": 10.779, "alpha": 114.18, "beta": 104.28, "gamma": 96.36}, "sites": [["N", "2i", 0.1793, 0.7281, 0.9227], ["H", "2i", 0.0918, 0.577, 0.4826], ["H", "2i", 0.0222, 0.6849, 0.7185], ["H", "2i", 0.032, 0.7257, 0.4474], ["H", "2i", 0.0802, 0.3127, 0.8097], ["H", "2i", 0.192, -0.005, 0.3389], ["H", "2i", 0.2374, 0.661, 0.4156], ["H", "2i", 0.2513, 0.2883, 0.4607], ["H", "2i", 0.3614, 0.5678, 0.1972], ["H", "2i", 0.2028, 0.3889, 0.0818], ["H", "2i", 0.3585, 0.0496, 0.5938], ["H", "2i", 0.3395, 0.7686, 0.1254], ["H", "2i", 0.3637, 0.5205, 0.6935], ["H", "2i", 0.4299, 0.4304, 0.0641], ["Mn", "1a", 0, 0, 0], ["Mn", "1d", 0.5, 0, 0], ["C", "2i", 0.0342, 0.4811, 0.7414], ["C", "2i", 0.0869, 0.626, 0.4095], ["C", "2i", 0.0731, 0.6327, 0.7854], ["C", "2i", 0.0932, 0.0321, 0.6432], ["C", "2i", 0.1095, -0.0034, 0.4103], ["C", "2i", 0.1096, 0.4307, 0.8409], ["C", "2i", 0.1916, 0.0637, 0.7962], ["C", "2i", 0.2015, 0.0285, 0.552], ["C", "2i", 0.2215, 0.5307, 0.9816], ["C", "2i", 0.2534, 0.6808, 0.0205], ["C", "2i", 0.3083, 0.4779, 0.088], ["C", "2i", 0.3596, 0.3818, 0.4788], ["C", "2i", 0.3682, 0.2326, 0.23], ["C", "2i", 0.4225, 0.5103, 0.6081], ["C", "2i", 0.4368, 0.3709, 0.3698], ["O", "2i", 0.0949, 0.1028, 0.8821], ["O", "2i", 0.2008, 0.1546, 0.1975], ["O", "2i", 0.2146, 0.8724, 0.9632], ["O", "2i", 0.3638, 0.049, 0.8277], ["O", "2i", 0.4803, 0.2047, 0.1559]], "relaxed_in": "r²SCAN+rVV10", "starting_structure": "a measured one from the Crystallography Open Database"}, "ground_state": {"method": "r²SCAN+rVV10", "program": "dft", "energy_above_hull_meV_per_atom": 205, "band_gap_eV": 1.15, "magnetic_order": "ferrimagnetic"}, "notes_on_the_results": {"notes": ["The valence top is in the spin of the positive moments, and the conduction bottom in the other.", "The remaining notes are on the crystal's structure and ground state.", "Its opposed Mn moments are equal, as in an antiferromagnet, and it counts as ferrimagnetic only because no symmetry relates their sites."]}, "run_times": {"this_property": ["HSE06 single point with band energies (70 atoms, 12 k-points, bands at 10 k-points, spin-polarised): 98 s on 32 vCPUs (AMD EPYC)."]}}